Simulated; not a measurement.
{"material": "amorphous SiO₂/largely crystalline HfO₂ with an oxide layer of 50% Tb and 50% Ti", "family": "dipole layers between amorphous silica and largely crystalline hafnia", "design": {"dopant": "Tb", "codopant": "Ti", "share": 50}, "added_cations_1e14_per_cm2": {"Tb": 3.63, "Ti": 3.63}, "method": "Learned potentials made this structure. NEP89 quenched the two films, and PET-MAD relaxed them, and then, with every mass set to 25 u, melted the middle of the stack at 5000 K, held it at 3200 K for 4.5 ps, cooled it to 1400 K in 9 ps and then to 100 K, and relaxed it. r²SCAN in our DFT code at 500 eV (PAW, Γ point, dipole correction) then relaxed it for up to 12 steps, towards 0.12 eV/Å. Atoms tagged 0 stayed where the potentials put them, and those tagged 2 moved as one body. The undoped stacks' and crystalline oxides' values were calculated beforehand in our DFT code, with the same PAW files. A threshold shift is the vacuum step of a blank, which is the same stack with a layer of HfO₂, less this stack's. The learned potential is poor for open 4f shells, so it melted Y in place of Tb, and only the DFT relaxation tells the two apart. There Tb is trivalent, with its 4f electrons held in the core, so their levels are left out of the gap.", "check_against_measurements": "This method missed its check: for six elements, differences between mean shifts were 0.32 V off, where 0.25 was allowed and predicting no change gives 0.44. That supports a large change's direction, and not its size. The other quantities are unchecked. No measured shift was compared for Tb. Measured with Ti alone, in other stacks: about +0.25 V for 1 nm of its oxide (Maeng et al., Applied Physics Letters 96, 082905, 2010).", "limits": "There is no silicon channel, gate metal or fixed charge, and the layer was put at the interface by hand. The potentials have no explicit long-range electrostatics. PET-MAD's energies favour large dipoles more than r²SCAN's do, so it probably exaggerates differences between layers. The slab's free faces can set its gap. The melt's height is fixed by an assumed volume for each oxide, which the added thickness mostly repeats.", "note": "This is one small glass. Its step scatters from glass to glass by 0.6 to 1.2 V, depending on the layer, so only the mean of many is a prediction. A state's shares are as our DFT code divides it among the atoms, and another division would give other shares.", "caution": "Some of these results are doubtful; see the notes after them.", "zero_of_the_shifts": "The blank only adds HfO₂ to HfO₂, which should shift nothing, yet its vacuum step lies 0.26 ± 0.05 V from that of the stack with no layer, for an unknown cause. So the zero of these shifts is unsure by about that much, and those from the blank were mostly more negative than the measured ones. This layer's mean shift is negative from the blank and positive from the stack with no layer, so the calculation doesn't show which way it moves a threshold.", "threshold_shift_of_all_cells_V": {"mean": -0.234, "standard_error": 0.068, "cells": 128, "mean_from_the_stack_with_no_layer": 0.031}, "r2SCAN": {"vacuum_step_hafnia_less_silica_eV": -1.687, "slab_gap_eV": 3.197, "highest_filled_state_shares": {"O": 0.96, "Si": 0.0, "Hf": 0.04, "Ti": 0.0, "Tb": 0.0}, "lowest_empty_state_shares": {"O": 0.2, "Si": 0.0, "Hf": 0.04, "Ti": 0.76, "Tb": 0.0}, "threshold_shift_V": 0.689, "largest_force_left_eV_per_angstrom": 0.065, "dopants": {"Tb": {"effective_coordination_number": 5.68, "oxygen_bond_angstrom": 2.289, "share_of_its_oxygens_on_Si": 0.33, "share_of_its_oxygens_on_Hf": 0.67}, "Ti": {"effective_coordination_number": 4.28, "oxygen_bond_angstrom": 1.88, "share_of_its_oxygens_on_Si": 0.12, "share_of_its_oxygens_on_Hf": 0.69}}, "Si_O_Si_bridges": 44, "oxygens_on_one_Si": 8, "O_O_bonds": 0}, "structure_from_the_learned_potentials": {"cell_angstrom": [10.5, 10.5, 29.0], "elements": "O O Si Si Si Si O Si O O O Si O O O O O O O O Si Si Si Si O O O O O O O Si O O O O O O Si O Si O O O Si Si Si Si O O Si Si Si O O O Si O O O O O O Si Si Si O O O O O O Hf O O O Hf O Hf O O Hf Hf O Hf O O O O Hf O Hf Hf O O O O O O O O O O O O O O O O Hf O O Hf Hf O Hf O O O O Hf Hf Hf O Hf Hf Hf Hf O O O O O O Hf O O O O Hf Hf O O Hf O O Ti O O Tb Tb O O O O O O O Tb Ti O O O Ti Ti Tb", "tags": "0100001111100111010100100100001000100110110110111110111110110001001100001121112222212221222111221122212121111112122221121212122112112221121121211111111111111111111111", "positions_angstrom": [[1.488, 1.186, 6.85], [3.338, 1.366, 9.86], [5.208, 3.607, 6.194], [2.001, 6.512, 8.415], [0.108, 1.765, 7.545], [2.524, 10.424, 6.624], [9.036, 2.993, 11.058], [6.745, 1.833, 14.025], [2.381, 3.769, 10.51], [3.414, 10.153, 12.652], [5.445, 1.12, 13.358], [10.142, 4.735, 7.845], [2.964, 9.984, 8.143], [10.363, 9.248, 9.501], [4.657, 9.684, 10.221], [7.958, 6.328, 15.397], [0.076, 7.246, 5.051], [8.822, 0.497, 10.47], [6.92, 10.474, 6.063], [10.361, 7.869, 15.331], [5.449, 0.636, 6.397], [6.545, 5.991, 6.336], [3.138, 5.196, 10.678], [3.738, 6.014, 6.059], [5.057, 3.62, 7.811], [6.776, 3.971, 9.856], [7.717, 6.801, 5.58], [5.443, 2.107, 5.718], [2.614, 6.814, 5.227], [1.752, 9.341, 5.693], [2.439, 6.51, 9.976], [5.653, 4.68, 8.874], [9.348, 0.839, 7.036], [1.266, 7.563, 7.419], [8.19, 8.338, 10.681], [9.539, 5.99, 7.024], [3.376, 6.123, 7.644], [4.134, 7.832, 11.924], [8.286, 4.265, 10.352], [9.103, 8.836, 6.166], [3.593, 9.203, 11.367], [0.103, 1.853, 9.11], [10.342, 3.314, 7.064], [0.259, 4.789, 18.437], [3.822, 1.042, 13.36], [9.23, 7.217, 5.98], [2.435, 2.204, 10.97], [8.976, 7.118, 11.469], [4.58, 5.151, 9.96], [9.109, 4.517, 9.016], [9.936, 1.723, 10.57], [4.172, 0.146, 9.022], [4.084, 6.696, 13.036], [6.872, 3.365, 13.651], [8.376, 5.628, 11.254], [0.051, 7.222, 11.044], [0.617, 8.774, 10.89], [7.96, 9.428, 8.26], [0.893, 1.682, 11.348], [0.159, 9.573, 12.193], [6.523, 4.466, 5.768], [3.907, 4.44, 5.631], [3.986, 0.092, 5.877], [8.766, 9.528, 9.698], [1.427, 7.761, 5.802], [8.323, 10.082, 6.834], [3.197, 2.197, 12.41], [3.27, 5.454, 12.288], [5.176, 6.732, 5.869], [1.083, 5.178, 8.455], [6.45, 5.825, 7.987], [5.37, 0.556, 8.016], [7.659, 1.446, 19.834], [4.268, 3.29, 18.767], [7.487, 4.208, 22.127], [3.922, 8.396, 18.447], [6.756, 8.047, 16.118], [9.114, 5.498, 20.318], [7.488, 7.989, 23.506], [0.492, 6.743, 21.924], [3.987, 4.214, 22.136], [5.738, 5.325, 22.41], [3.986, 7.992, 23.512], [8.361, 9.483, 15.961], [5.738, 0.081, 22.418], [0.488, 4.213, 22.136], [9.237, 1.443, 23.899], [5.754, 5.621, 20.226], [2.236, 1.448, 23.906], [3.987, 2.744, 23.53], [5.738, 1.445, 23.896], [7.59, 6.981, 19.702], [3.739, 1.59, 19.804], [8.871, 2.898, 17.094], [2.238, 9.14, 23.943], [2.237, 3.893, 23.949], [8.124, 0.946, 14.045], [1.956, 2.77, 19.669], [9.234, 3.889, 23.948], [0.49, 9.467, 22.126], [3.98, 1.495, 21.943], [1.406, 7.399, 18.26], [2.236, 6.698, 23.89], [5.836, 8.2, 20.088], [7.486, 1.491, 21.941], [9.26, 0.242, 20.335], [0.53, 0.39, 18.032], [9.437, 7.824, 19.238], [4.106, 0.7, 18.057], [2.363, 4.31, 18.302], [2.22, 5.609, 16.512], [3.975, 6.743, 21.926], [8.304, 1.049, 16.292], [0.489, 7.99, 23.511], [5.74, 9.136, 23.938], [2.238, 0.086, 22.424], [7.488, 9.463, 22.12], [5.802, 4.085, 16.806], [10.435, 0.628, 15.471], [3.986, 9.468, 22.126], [0.383, 6.436, 19.722], [0.487, 2.744, 23.531], [5.583, 9.665, 18.445], [9.239, 6.693, 23.878], [0.493, 1.32, 19.816], [9.237, 5.324, 22.41], [2.237, 5.33, 22.415], [4.196, 6.958, 19.862], [7.071, 8.114, 18.017], [5.74, 3.89, 23.949], [7.401, 0.496, 18.078], [2.246, 0.286, 20.325], [5.736, 6.696, 23.877], [0.489, 1.495, 21.944], [7.487, 2.742, 23.527], [9.416, 2.682, 19.696], [7.568, 5.476, 18.285], [9.236, 9.134, 23.936], [4.014, 5.731, 18.278], [3.195, 7.487, 16.76], [9.239, 0.08, 22.419], [6.975, 3.222, 19.224], [7.486, 6.737, 21.922], [1.701, 0.733, 16.324], [2.178, 9.008, 10.634], [0.471, 5.232, 14.336], [5.831, 4.5, 18.523], [8.935, 7.445, 13.079], [6.487, 1.715, 15.682], [4.448, 2.382, 16.454], [6.134, 4.998, 14.838], [3.234, 1.11, 14.888], [5.584, 6.441, 13.429], [2.107, 9.248, 16.383], [2.289, 5.652, 20.225], [3.794, 4.08, 14.867], [5.699, 0.573, 20.192], [5.082, 6.932, 16.131], [9.561, 9.684, 13.955], [2.352, 5.162, 14.758], [2.231, 2.689, 16.966], [3.066, 6.878, 14.355], [5.536, 9.546, 16.453], [9.624, 6.467, 14.562], [8.938, 4.033, 18.495], [10.447, 8.775, 17.405]]}, "structure_after_r2SCAN": {"cell_angstrom": [10.5, 10.5, 29.0], "elements": "O O Si Si Si Si O Si O O O Si O O O O O O O O Si Si Si Si O O O O O O O Si O O O O O O Si O Si O O O Si Si Si Si O O Si Si Si O O O Si O O O O O O Si Si Si O O O O O O Hf O O O Hf O Hf O O Hf Hf O Hf O O O O Hf O Hf Hf O O O O O O O O O O O O O O O O Hf O O Hf Hf O Hf O O O O Hf Hf Hf O Hf Hf Hf Hf O O O O O O Hf O O O O Hf Hf O O Hf O O Ti O O Tb Tb O O O O O O O Tb Ti O O O Ti Ti Tb", "tags": "0100001111100111010100100100001000100110110110111110111110110001001100001121112222212221222111221122212121111112122221121212122112112221121121211111111111111111111111", "positions_angstrom": [[1.488, 1.186, 6.85], [3.357, 1.35, 9.87], [5.208, 3.607, 6.194], [2.001, 6.512, 8.415], [0.108, 1.765, 7.545], [2.524, 10.424, 6.624], [9.043, 2.953, 11.037], [6.846, 1.621, 14.022], [2.39, 3.733, 10.501], [3.402, 10.124, 12.581], [5.482, 1.001, 13.38], [10.142, 4.735, 7.845], [2.964, 9.984, 8.143], [10.377, 9.203, 9.455], [4.669, 9.644, 10.193], [8.053, 6.114, 15.319], [0.076, 7.246, 5.051], [8.859, 0.454, 10.466], [6.92, 10.474, 6.063], [10.477, 7.624, 15.291], [5.449, 0.636, 6.397], [6.545, 5.991, 6.336], [3.136, 5.161, 10.661], [3.738, 6.014, 6.059], [5.057, 3.62, 7.811], [6.774, 3.952, 9.846], [7.717, 6.801, 5.58], [5.443, 2.107, 5.718], [2.614, 6.814, 5.227], [1.752, 9.341, 5.693], [2.445, 6.48, 9.977], [5.653, 4.68, 8.874], [9.348, 0.839, 7.036], [1.266, 7.563, 7.419], [8.227, 8.291, 10.67], [9.539, 5.99, 7.024], [3.376, 6.123, 7.644], [4.146, 7.799, 11.986], [8.288, 4.222, 10.337], [9.103, 8.836, 6.166], [3.612, 9.138, 11.333], [0.124, 1.827, 9.112], [10.342, 3.314, 7.064], [0.378, 4.527, 18.438], [3.857, 0.97, 13.331], [9.23, 7.217, 5.98], [2.457, 2.177, 10.983], [9.013, 7.058, 11.435], [4.588, 5.148, 9.965], [9.104, 4.501, 9.006], [9.962, 1.689, 10.571], [4.172, 0.146, 9.022], [4.125, 6.597, 13.033], [7.029, 3.147, 13.646], [8.392, 5.578, 11.246], [0.076, 7.16, 10.97], [0.649, 8.711, 10.824], [7.96, 9.428, 8.26], [0.915, 1.667, 11.36], [0.219, 9.507, 12.131], [6.523, 4.466, 5.768], [3.907, 4.44, 5.631], [3.986, 0.092, 5.877], [8.786, 9.496, 9.686], [1.427, 7.761, 5.802], [8.323, 10.082, 6.834], [3.25, 2.162, 12.412], [3.268, 5.4, 12.274], [5.176, 6.732, 5.869], [1.083, 5.178, 8.455], [6.45, 5.825, 7.987], [5.37, 0.556, 8.016], [7.782, 1.194, 19.831], [4.391, 3.032, 18.757], [7.602, 3.938, 22.117], [4.051, 8.137, 18.43], [6.887, 7.829, 16.108], [9.229, 5.234, 20.311], [7.603, 7.719, 23.496], [0.607, 6.472, 21.914], [4.102, 3.944, 22.126], [5.853, 5.054, 22.4], [4.101, 7.722, 23.501], [8.513, 9.241, 16.004], [5.853, -0.19, 22.408], [0.602, 3.943, 22.126], [9.352, 1.173, 23.888], [5.862, 5.351, 20.203], [2.351, 1.178, 23.896], [4.102, 2.474, 23.52], [5.853, 1.175, 23.886], [7.706, 6.716, 19.692], [3.847, 1.331, 19.795], [9.002, 2.638, 17.1], [2.353, 8.87, 23.932], [2.352, 3.622, 23.939], [8.178, 0.667, 14.023], [2.072, 2.505, 19.652], [9.349, 3.618, 23.938], [0.605, 9.197, 22.116], [4.095, 1.225, 21.933], [1.524, 7.123, 18.248], [2.351, 6.428, 23.879], [5.956, 7.926, 20.089], [7.601, 1.22, 21.931], [9.376, -0.019, 20.325], [0.62, 0.148, 18.022], [9.551, 7.556, 19.233], [4.215, 0.444, 18.055], [2.461, 4.053, 18.282], [2.312, 5.351, 16.474], [4.09, 6.473, 21.915], [8.413, 0.799, 16.291], [0.604, 7.72, 23.501], [5.854, 8.866, 23.928], [2.352, -0.184, 22.414], [7.602, 9.193, 22.11], [5.888, 3.869, 16.776], [10.54, 0.414, 15.46], [4.101, 9.197, 22.116], [0.499, 6.174, 19.712], [0.602, 2.473, 23.52], [5.696, 9.405, 18.446], [9.354, 6.423, 23.868], [0.606, 1.063, 19.81], [9.352, 5.054, 22.4], [2.352, 5.06, 22.405], [4.304, 6.686, 19.843], [7.183, 7.842, 18.006], [5.856, 3.62, 23.938], [7.533, 0.258, 18.08], [2.356, 0.026, 20.315], [5.851, 6.426, 23.866], [0.604, 1.225, 21.933], [7.602, 2.471, 23.516], [9.528, 2.425, 19.705], [7.696, 5.214, 18.266], [9.351, 8.863, 23.926], [4.104, 5.487, 18.247], [3.298, 7.226, 16.747], [9.354, -0.19, 22.409], [7.097, 2.963, 19.196], [7.601, 6.467, 21.912], [1.797, 0.5, 16.321], [2.212, 8.927, 10.573], [0.56, 5.016, 14.277], [5.94, 4.242, 18.501], [9.031, 7.332, 13.055], [6.62, 1.512, 15.681], [4.569, 2.122, 16.458], [6.197, 4.8, 14.776], [3.275, 0.959, 14.861], [5.626, 6.269, 13.362], [2.208, 9.015, 16.387], [2.406, 5.391, 20.219], [3.885, 3.88, 14.811], [5.816, 0.302, 20.182], [5.202, 6.724, 16.12], [9.67, 9.473, 13.941], [2.444, 4.956, 14.714], [2.344, 2.446, 16.977], [3.145, 6.714, 14.393], [5.707, 9.354, 16.449], [9.721, 6.253, 14.497], [9.046, 3.773, 18.493], [10.539, 8.529, 17.391]]}, "notes_on_the_results": {"known_limit": "Where our DFT code holds a lanthanide's 4f shell in the core, it uses pslibrary's PAW files with an added f projector. That projector was set by agreement with VASP, so a repeat in VASP isn't wholly independent. "}, "run_times": ["melt and quench of 2 cells with the learned potential PET-MAD, 64 runs (166 atoms): 2,041 to 7,983 s each on 4 vCPUs (AMD EPYC, Intel Xeon).", "r²SCAN relaxation in our DFT code, 128 runs (166 atoms): 125 to 1,268 s each on 16 vCPUs (AMD EPYC, Intel Xeon).", "HSE06 single point in our DFT code, 4 runs (166 atoms): 578 to 921 s each on 16 vCPUs (AMD EPYC, Intel Xeon)."]}